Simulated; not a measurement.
{"material": "amorphous Al₉₅La₅ oxide", "family": "amorphous high-κ oxides", "design": {"base": "Al", "second": "La", "second_percent": 5, "third": null, "third_percent": 0, "fourth": null, "fourth_percent": 0, "nitrogen": 0}, "nominal_atomic_percent": {"Al": 38.0, "La": 2.0, "O": 60.0}, "method": "One cell of this glass, which learned potentials quenched from the melt and DFT then relaxed. One cell's values scatter about the glass's. Springs kept the hot anions from pairing. So fast a quench leaves more disorder than a real glass has, and the composition may really crystallise or unmix. VASP then calculated the cells in r²SCAN+rVV10 at one k-point, without spin. A cell counts as relaxed if no force is over 0.15 eV/Å. A learned potential proposes how the ions follow a strain or a field, and directions in which it slides are pinned. That can leave one cell's modulus a fifth too high. The moduli are Voigt's averages, an upper bound. Neighbours are counted within 1.32 times the cation's usual distance to its three nearest anions, and their means are over the cations. The mean bond length averages each kind of bond's median. The formation energy is from the elements' crystals and molecules, whose runs had their own cutoff and k-meshes, with no correction. ε∞ and the Born charges are plain r²SCAN's. The spectrum is VASP's r²SCAN+U, with a U of 3 eV on La's 4f shell, in Dudarev's form. It is of independent electrons on a 2×2×2 mesh, with the empty bands raised by HSE06's shift from r²SCAN+U's levels. Tauc's line is fitted where α is 30,000 to 200,000 per cm, and no gap is given where it ends well below the cells' lowest transitions. The index is at 633 nm, from ε∞ in a finite field, with that spectrum's dispersion.", "check_against_measurements": {"summary": "Against measurements on dense films and bulk glasses of oxides and oxynitrides, this method's mean error, and its root-mean-square error in a change, were: density 1% low and 5% (45 cases); Young's modulus 18% low and 21% (29 cases); index 1% high and 3% (34 cases); dielectric constant κ 3% low and 37% (76 cases); Tauc gap 13% low and 23% (31 cases, and 1 with no value). Over amorphous materials of all sorts, they were 1% high and 2% for 50 bond lengths, and 1% high and 13% for 53 coordination numbers. No formation energy or thermal conductivity was compared. Those cases had no U on La, so the Tauc gap and the index with it haven't been compared with measurements.", "properties": {"density": {"bar": "met", "least_change_taken_as_resolved": "12%"}, "Young's modulus": {"bar": "missed, with an error in a change of 21% (23% among films), against a bar of 11% and 64% for predicting no change", "least_change_taken_as_resolved": "26%"}, "refractive index": {"bar": "missed, with an error in a change of 4.1% among films, against a bar of 3.5% and 19% for predicting no change", "least_change_taken_as_resolved": "7%"}, "dielectric constant κ": {"bar": "missed, with an error in a change of 37% (45% among films), against a bar of 15% and 90% for predicting no change", "least_change_taken_as_resolved": "57%"}, "Tauc gap": {"bar": "missed, with an error in a change of 23%, against a bar of 9% and 39% for predicting no change", "least_change_taken_as_resolved": "26%"}, "mean bond length": {"bar": "missed, with an error in a change of 2.7% among films, against a bar of 2% and 22% for predicting no change", "least_change_taken_as_resolved": "4%"}, "mean coordination number": {"bar": "missed, with an error in a change of 13% (15% among films), against a bar of 10% and 69% for predicting no change", "least_change_taken_as_resolved": "17%"}}}, "atoms_in_the_cell": {"Al": 38, "La": 2, "O": 60}, "density_g_per_cm3": 3.33, "youngs_modulus_gpa": 144.295, "mean_coordination": 4.775, "mean_bond_length_angstrom": 1.866, "formation_energy_ev_per_atom": -3.242, "static_dielectric_constant": 9.261, "refractive_index": 1.685, "tauc_gap_ev": 5.71, "bulk_modulus_gpa": 113.646, "shear_modulus_gpa": 55.999, "electronic_dielectric_constant": 2.794, "hse06_gap_between_levels_at_gamma_ev": 5.041, "failures": [], "structure_from_the_learned_potential": {"cubic_cell_side_angstrom": 10.414, "positions_angstrom": {"Al": [[0.713, 2.214, 5.293], [3.745, 5.559, 4.604], [0.222, 7.717, 1.249], [9.256, 5.43, 0.202], [2.474, 3.025, 3.085], [2.613, 8.229, 10.388], [5.934, 6.13, 0.904], [6.08, 9.34, 10.104], [6.001, 6.764, 6.628], [3.939, 0.667, 2.624], [10.333, 9.565, 4.16], [1.65, 0.456, 8.678], [9.379, 2.135, 0.036], [4.99, 9.237, 5.065], [6.189, 1.299, 1.171], [9.744, 4.149, 7.651], [9.345, 1.462, 7.708], [1.446, 6.796, 5.308], [5.027, 8.386, 2.133], [0.622, 9.0, 6.837], [6.285, 1.007, 6.42], [7.72, 8.592, 4.386], [4.581, 1.239, 8.968], [7.97, 9.266, 6.946], [3.758, 1.691, 5.654], [3.895, 8.896, 7.793], [8.038, 3.88, 2.003], [2.43, 8.437, 3.269], [1.189, 0.765, 0.932], [4.319, 5.909, 8.892], [8.819, 9.388, 9.421], [0.384, 4.762, 2.808], [9.252, 6.825, 7.423], [2.341, 4.155, 7.087], [8.762, 10.042, 1.597], [5.412, 3.073, 3.792], [9.137, 5.522, 4.654], [6.406, 5.899, 3.716]], "La": [[6.519, 3.705, 9.117], [2.277, 3.661, 10.161]], "O": [[0.994, 4.279, 8.182], [9.105, 4.298, 3.352], [9.159, 5.736, 8.884], [7.507, 5.263, 0.801], [7.605, 2.45, 1.014], [9.196, 8.998, 5.516], [9.992, 6.147, 1.646], [9.665, 3.796, 0.786], [1.333, 8.672, 5.03], [2.955, 1.625, 8.681], [2.222, 9.346, 7.711], [9.32, 8.707, 0.548], [4.728, 8.037, 6.455], [0.416, 0.753, 4.464], [7.247, 10.312, 0.739], [2.359, 2.594, 6.226], [3.771, 9.562, 3.7], [8.704, 9.456, 3.198], [1.282, 7.166, 0.013], [2.852, 6.929, 4.04], [3.261, 1.642, 3.999], [7.603, 7.458, 6.724], [3.584, 4.451, 8.275], [1.824, 9.896, 10.278], [5.442, 5.82, 5.193], [7.208, 9.13, 8.752], [0.796, 1.845, 9.953], [3.923, 4.051, 3.721], [4.424, 0.16, 6.259], [0.818, 8.826, 2.559], [9.064, 0.683, 9.382], [0.332, 6.023, 4.181], [4.926, 10.139, 1.38], [8.815, 3.009, 8.725], [9.951, 2.725, 6.514], [1.872, 4.293, 1.915], [6.636, 4.191, 3.198], [3.291, 8.146, 1.633], [5.946, 7.855, 0.586], [5.509, 2.297, 5.369], [5.85, 5.837, 8.059], [9.044, 5.261, 6.398], [5.762, 1.898, 7.867], [3.68, 7.545, 9.049], [2.57, 5.446, 5.929], [6.023, 8.531, 3.678], [5.185, 2.09, 10.363], [1.025, 3.394, 4.009], [5.32, 6.449, 2.498], [4.741, 9.901, 9.032], [0.51, 7.131, 6.788], [7.972, 0.713, 6.944], [7.9, 6.717, 4.143], [4.817, 5.181, 10.411], [9.509, 8.625, 8.003], [5.452, 1.725, 2.704], [6.666, 9.712, 5.629], [0.369, 0.394, 7.421], [9.918, 0.936, 1.475], [2.549, 1.571, 1.738]]}}, "structure_relaxed_by_dft": {"cubic_cell_side_angstrom": 10.411, "positions_angstrom": {"Al": [[0.708, 2.226, 5.282], [3.751, 5.559, 4.607], [0.2, 7.73, 1.249], [9.261, 5.426, 0.195], [2.476, 3.031, 3.085], [2.604, 8.237, 10.388], [5.937, 6.124, 0.912], [6.075, 9.33, 10.098], [6.005, 6.755, 6.635], [3.932, 0.666, 2.628], [10.319, 9.57, 4.164], [1.647, 0.451, 8.676], [9.376, 2.135, 0.026], [4.976, 9.23, 5.066], [6.169, 1.297, 1.166], [9.751, 4.159, 7.658], [9.351, 1.466, 7.696], [1.456, 6.797, 5.317], [5.013, 8.378, 2.134], [0.622, 8.994, 6.842], [6.293, 1.0, 6.411], [7.707, 8.599, 4.381], [4.584, 1.223, 8.944], [7.969, 9.26, 6.943], [3.747, 1.683, 5.658], [3.889, 8.869, 7.8], [8.042, 3.876, 1.996], [2.416, 8.439, 3.282], [1.184, 0.766, 0.937], [4.322, 5.898, 8.902], [8.815, 9.39, 9.416], [0.395, 4.766, 2.801], [9.255, 6.827, 7.424], [2.342, 4.15, 7.096], [8.74, 10.058, 1.601], [5.412, 3.071, 3.792], [9.143, 5.532, 4.645], [6.41, 5.894, 3.717]], "La": [[6.519, 3.69, 9.13], [2.341, 3.597, 10.168]], "O": [[1.004, 4.265, 8.198], [9.108, 4.309, 3.344], [9.161, 5.724, 8.874], [7.51, 5.266, 0.804], [7.588, 2.451, 1.001], [9.191, 8.989, 5.512], [10.005, 6.143, 1.638], [9.649, 3.789, 0.782], [1.326, 8.675, 5.029], [2.96, 1.612, 8.647], [2.22, 9.328, 7.72], [9.292, 8.715, 0.556], [4.726, 8.023, 6.462], [0.404, 0.762, 4.467], [7.232, 10.318, 0.729], [2.351, 2.599, 6.215], [3.759, 9.564, 3.702], [8.691, 9.47, 3.2], [1.232, 7.237, 10.383], [2.869, 6.943, 4.064], [3.264, 1.649, 3.998], [7.604, 7.449, 6.731], [3.6, 4.436, 8.277], [1.847, 9.913, 10.282], [5.449, 5.811, 5.2], [7.205, 9.131, 8.744], [0.8, 1.833, 9.94], [3.925, 4.056, 3.714], [4.423, 0.157, 6.254], [0.804, 8.828, 2.563], [9.061, 0.687, 9.369], [0.345, 6.03, 4.176], [4.913, 10.132, 1.381], [8.815, 3.009, 8.717], [9.954, 2.736, 6.512], [1.883, 4.295, 1.901], [6.639, 4.187, 3.198], [3.273, 8.134, 1.64], [5.94, 7.848, 0.587], [5.503, 2.295, 5.37], [5.853, 5.825, 8.066], [9.059, 5.263, 6.387], [5.786, 1.879, 7.869], [3.679, 7.53, 9.063], [2.571, 5.435, 5.931], [6.008, 8.538, 3.674], [5.156, 2.086, 10.352], [1.027, 3.406, 4.004], [5.319, 6.447, 2.505], [4.738, 9.882, 9.026], [0.519, 7.128, 6.793], [7.985, 0.711, 6.923], [7.9, 6.725, 4.135], [4.821, 5.166, 0.01], [9.509, 8.627, 8.001], [5.446, 1.724, 2.7], [6.66, 9.697, 5.631], [0.373, 0.391, 7.416], [9.908, 0.943, 1.464], [2.546, 1.579, 1.736]]}}, "run_times": ["melt and quench on the learned potential PET-MAD-S 1.6 (with VASP's single points, to correct its pressure), 6 runs (100 atoms): 5,268 to 6,726 s each on 4 vCPUs (AMD EPYC).", "r²SCAN+rVV10 relaxation in VASP, 6 runs (100 atoms): 219 to 468 s each on 16 vCPUs (AMD EPYC, Intel Xeon).", "r²SCAN response to a field in VASP, 4 runs (100 atoms): 762 to 1,388 s each on 16 vCPUs (AMD EPYC, Intel Xeon).", "r²SCAN+rVV10 force constants in VASP, 4 runs (100 atoms): 402 to 619 s each on 16 vCPUs (AMD EPYC, Intel Xeon).", "r²SCAN+rVV10 elastic constants in VASP, 6 runs (100 atoms): 401 to 1,334 s each on 16 vCPUs (AMD EPYC, Intel Xeon).", "HSE06 levels in VASP, 4 runs (100 atoms): 90 to 177 s each on 16 vCPUs (AMD EPYC, Intel Xeon).", "r²SCAN+U levels in VASP, 4 runs (100 atoms): 109 to 234 s each on 4 vCPUs (AMD EPYC, Intel Xeon).", "r²SCAN+U optical spectrum in VASP, 4 runs (100 atoms): 364 to 645 s each on 16 vCPUs (AMD EPYC, Intel Xeon)."]}